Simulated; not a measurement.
{"formula": "Cs2O2", "space_group": "Immm", "property": "orbital make-up of the electronic states", "method": {"name": "r²SCAN+rVV10, with Löwdin's projections of the states", "program": "our DFT code", "known_error": "In our tests on 61 crystals, our DFT code and VASP agreed within 0.05 eV on a centre and 1 point on a share nine times in ten, but another choice of orbitals often changes a share by 10 to 60% of itself, and typically moves a centre by 0.1 eV, or by 0.3 for an early metal's d and 0.7 for a metal's p."}, "notes": ["Our DFT code projects the states on free atoms' orbitals, made orthogonal by Löwdin's method, and our own script averages over energy, so counts and shares are approximate.", "A shell's centre is the mean energy of the middle 80% of its filled states, over all its element's atoms, and its marks are the means around their 10% and 90% points. Its count includes its share of the bonds, so a formally empty shell has one too.", "What a shell has below the lowest energy that is counted, as in the 2s bands of N, O and F, is left out, so its count can be short.", "Energies are from the valence-band top, and states are counted down to −12 eV, or −17 for Cs 5p. A shell may have gaps between its marks, so its centre is a mean and needn't be a level. Weight in a distant band can pull a mark far out, and the centre too.", "The shares of the highest filled and the lowest empty state are means over any states that are degenerate with them. Those within 0.3 eV can differ, since a flatter band nearby can outweigh that state.", "The empty d shell of Cs isn't projected on, so the other atoms' shares take in part of that weight.", "These states are calculated without spin–orbit coupling, which would split Cs 5p.", "The remaining notes are on the crystal's structure and ground state.", "The gap in r²SCAN+rVV10 is typically 20 to 30% too narrow, by our tests."], "caution": "Some of these results are doubtful; see the notes after them.", "values": {"filled_shells": {"Cs 5p": {"electrons_per_atom": 5.9, "centre_eV": -8.93, "lower_mark_eV": -9.7, "upper_mark_eV": -7.9}, "O 2p": {"electrons_per_atom": 4.7, "centre_eV": -2.86, "lower_mark_eV": -5.8, "upper_mark_eV": -0.5}}, "shares_within_0.3_eV_of_the_valence_band_top_percent": {"O 2p": 95, "the rest": 5}, "shares_within_0.3_eV_of_the_conduction_band_bottom_percent": {"O 2p": 8, "the rest": 92}, "shares_of_the_highest_filled_state_percent": {"O 2p": 96, "the rest": 4}, "shares_of_the_lowest_empty_state_percent": {"O 2p": 11, "the rest": 89}}, "structure": {"cell": {"a": 4.258, "b": 6.384, "c": 7.483}, "sites": [["Cs", "4i", 0, 0, 0.2517], ["O", "4g", 0, 0.383, 0]], "relaxed_in": "r²SCAN+rVV10", "starting_structure": "a measured one from the Crystallography Open Database"}, "ground_state": {"method": "r²SCAN+rVV10", "program": "our DFT code", "energy_above_hull_meV_per_atom": 0, "magnetic_order": "none"}, "notes_on_the_results": {"notes": ["The highest energy at which Cs 5p holds most of the states is −7.97 eV, and the next band begins 2.60 eV above that.", "The rest of the states lies in shells that aren't named, such as most elements' outer s, or in no orbital, as between the atoms. At the conduction-band bottom it is so large that the named shells are a poor description. Most metals' empty p shells aren't projected on, so their neighbours' counts and shares take in part of that weight."]}, "run_times": {"this_property": ["Our DFT code, r²SCAN+rVV10 single point with density of states (4 atoms, 7×7×7 k-mesh, 15×15×15 k-mesh for the density of states): 9 s on 16 vCPUs (AMD EPYC)."]}}